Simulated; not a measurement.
{"formula": "CsRb4KSb2", "space_group": "P-6m2", "property": "effective masses", "method": {"name": "r²SCAN+rVV10 without spin–orbit coupling or phonons, as the bare bands' conductivity masses, averaged over each edge's carriers at 300 K", "program": "The DFT code and BoltzTraP2 26.3.1"}, "notes": ["A carrier's mass is the harmonic mean over directions.", "The distance to the next band is the least at one k-point, among the states within 0.1 eV of the edge.", "Spin–orbit coupling on its heavy atoms can change the masses markedly."], "caution": "Some of these results are doubtful; see the notes after them.", "values": {"electron_mass_mₑ": 0.18, "electron_masses_by_direction_mₑ": {"in the ab plane": 0.21, "along c": 0.14}, "electron_density_of_states_mass_mₑ": 0.17, "effective_density_of_conduction_states_at_300_K_per_cm3": 1.8e+18, "conduction_bottom_at": "Γ", "distance_to_the_next_conduction_band_eV": 2.04, "hole_mass_mₑ": 2.7, "hole_masses_by_direction_mₑ": {"in the ab plane": 2.7, "along c": 2.8}, "hole_density_of_states_mass_mₑ": 5.6, "effective_density_of_valence_states_at_300_K_per_cm3": 3.3e+20, "valence_top_at": "H", "distance_to_the_next_valence_band_eV": 0.28}, "structure": {"cell": {"a": 6.336, "c": 11.086}, "sites": [["Cs", "1a", 0, 0, 0], ["Rb", "2h", "1/3", "2/3", 0.3332], ["Rb", "2i", "2/3", "1/3", 0.1651], ["K", "1b", 0, 0, 0.5], ["Sb", "1c", "1/3", "2/3", 0], ["Sb", "1f", "2/3", "1/3", 0.5]], "relaxed_in": "r²SCAN+rVV10", "starting_structure": "a calculated one from the Open Quantum Materials Database"}, "ground_state": {"method": "r²SCAN+rVV10", "program": "dft", "energy_above_hull_meV_per_atom": 41, "magnetic_order": "none"}, "notes_on_the_results": {"notes": ["The gap of these bands, 0.22 eV, is well under HSE06's with spin–orbit coupling, 0.38, so a light band's mass is probably too light.", "The remaining notes are on the crystal's structure and ground state.", "In r²SCAN+rVV10, a gap as narrow as this crystal's is often half the real one, or less."], "on_the_method": {"known_error": "These bands' gap is far from HSE06's, which our tests don't cover, and a light band's mass can then be off by a factor of two or more."}}, "run_times": {"this_property": ["r²SCAN+rVV10 single point with band energies, 2 runs (8 atoms, 75 k-points): 18 s (bands at 24 k-points) and 34 s (bands at 30 k-points) on 4 vCPUs (Intel Xeon).", "r²SCAN+rVV10 single point with band energies, 4 runs (8 atoms, 75 k-points): from 9 s (bands at 44 k-points) to 35 s (bands at 320 k-points) on 16 vCPUs (Intel Xeon), summing to 84 s.", "BoltzTraP2, band interpolation and Boltzmann transport (8 atoms, 4 bands, 175 irreducible k-points): 7 s on 4 vCPUs (AMD EPYC).", "Together these used 26 vCPU-minutes."]}}